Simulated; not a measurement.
{"formula": "Cs2MnTe2", "space_group": "Ibam", "property": "infrared spectrum", "method": {"name": "r²SCAN+rVV10, from the harmonic vibrations at Γ and the Born charges, with those charges from Berry phases, and with the electronic permittivity in HSE06", "program": "dft", "known_error": "In our tests of r²SCAN on 200 measured infrared and Raman lines of 41 crystals, half of the frequencies were within 1.6% and nine in ten within 7%, soft ones worst, but no intensity was compared with a measurement; none of those tests was on a magnet."}, "notes": ["In our tests HSE06's electronic permittivity was 5% below the measured one in MnO, and 7 to 25% below PBEsol+U's in four oxides.", "By symmetry, the optical modes are 4Ag + 5B1g + 3B2g + 3B3g, seen in Raman spectra alone; 2B1u + 4B2u + 4B3u, seen in infrared spectra alone; and 2Au, seen in neither.", "Only a few kinds of bond are examined in naming a mode's motion, so it may also stretch others.", "The lines are at their harmonic, transverse frequencies. Stability away from Γ wasn't calculated. Intensities are areas, averaged over directions and for a mole of the formula as it's written. A relative one has the largest as 100, and is null where symmetry forbids the line. Brackets give the direction of the field that is absorbed. Only the main shares of the kinetic energy are given.", "The values leave out spin–orbit coupling.", "The remaining notes are on the crystal's structure and ground state.", "Without a U, the gap in r²SCAN+rVV10 of a compound with moments on an open d shell can be several times too narrow.", "With spin–orbit coupling a gap in r²SCAN+rVV10 is usually too narrow, so it needn't be nearer the real one than the gap without.", "r²SCAN+rVV10 can choose the wrong magnetic order, or give one to a crystal that really has none."], "structure": {"cell": {"a": 7.918, "b": 15.237, "c": 7.089}, "sites": [["Cs", "8j", 0.1684, 0.3541, 0], ["Mn", "4a", 0, 0, 0.25], ["Te", "8j", 0.1826, 0.1002, 0]], "relaxed_in": "r²SCAN+rVV10", "starting_structure": "a measured one from the Crystallography Open Database"}, "values": {"infrared_active_lines": 10, "strongest_line_cm-1": 174, "its_intensity_km_per_mol": 176, "total_intensity_km_per_mol": 395, "highest_polar_longitudinal_frequency_cm-1": 199, "lines": [{"frequency_cm-1": 39, "symmetry": "B1g", "relative_intensity": null, "raman_active": true, "kinetic_energy": "Te 59%, Cs 41%"}, {"frequency_cm-1": 42, "symmetry": "Ag", "relative_intensity": null, "raman_active": true, "kinetic_energy": "Cs 67%, Te 33%"}, {"frequency_cm-1": 45, "symmetry": "B3u (∥ a)", "relative_intensity": 1, "raman_active": false, "kinetic_energy": "Cs 88%"}, {"frequency_cm-1": 46, "symmetry": "B3g", "relative_intensity": null, "raman_active": true, "kinetic_energy": "Cs 83%, Te 16%"}, {"frequency_cm-1": 48, "symmetry": "B1g", "relative_intensity": null, "raman_active": true, "kinetic_energy": "Cs 69%, Te 29%"}, {"frequency_cm-1": 49, "symmetry": "B2u (∥ b)", "relative_intensity": 3, "raman_active": false, "kinetic_energy": "Cs 81%, Te 19%"}, {"frequency_cm-1": 55, "symmetry": "B2g", "relative_intensity": null, "raman_active": true, "kinetic_energy": "Cs 74%, Te 23%"}, {"frequency_cm-1": 56, "symmetry": "Au", "relative_intensity": null, "raman_active": false, "kinetic_energy": "Cs 95%"}, {"frequency_cm-1": 58, "symmetry": "Ag", "relative_intensity": null, "raman_active": true, "kinetic_energy": "Cs 82%, Te 18%"}, {"frequency_cm-1": 60, "symmetry": "B1g", "relative_intensity": null, "raman_active": true, "kinetic_energy": "Cs 83%, Te 17%"}, {"frequency_cm-1": 63, "symmetry": "B3u (∥ a)", "relative_intensity": 18, "raman_active": false, "kinetic_energy": "Te 65%, Cs 35%"}, {"frequency_cm-1": 66, "symmetry": "B2u (∥ b)", "relative_intensity": 0, "raman_active": false, "kinetic_energy": "Te 82%"}, {"frequency_cm-1": 70, "symmetry": "B1u (∥ c)", "relative_intensity": 19, "raman_active": false, "kinetic_energy": "Cs 54%, Te 37%"}, {"frequency_cm-1": 73, "symmetry": "Ag", "relative_intensity": null, "raman_active": true, "kinetic_energy": "Cs 51%, Te 49%"}, {"frequency_cm-1": 76, "symmetry": "B2u (∥ b)", "relative_intensity": 21, "raman_active": false, "kinetic_energy": "Cs 63%, Te 31%"}, {"frequency_cm-1": 78, "symmetry": "B3g", "relative_intensity": null, "raman_active": true, "kinetic_energy": "Te 63%, Mn 22%, Cs 16%"}, {"frequency_cm-1": 78, "symmetry": "B2g", "relative_intensity": null, "raman_active": true, "kinetic_energy": "Te 54%, Cs 24%, Mn 22%"}, {"frequency_cm-1": 79, "symmetry": "B3u (∥ a)", "relative_intensity": 9, "raman_active": false, "kinetic_energy": "Te 60%, Cs 30%"}, {"frequency_cm-1": 87, "symmetry": "B1g", "relative_intensity": null, "raman_active": true, "kinetic_energy": "Te 72%, Mn 22%"}, {"frequency_cm-1": 113, "symmetry": "Au", "relative_intensity": null, "raman_active": false, "kinetic_energy": "Te 95%"}, {"frequency_cm-1": 126, "symmetry": "Ag", "relative_intensity": null, "raman_active": true, "kinetic_energy": "Te 100%"}, {"frequency_cm-1": 156, "symmetry": "B3g", "relative_intensity": null, "raman_active": true, "kinetic_energy": "Mn 77%, Te 21%", "motion": "stretches Mn–Te"}, {"frequency_cm-1": 159, "symmetry": "B2g", "relative_intensity": null, "raman_active": true, "kinetic_energy": "Mn 76%, Te 23%", "motion": "stretches Mn–Te"}, {"frequency_cm-1": 174, "symmetry": "B1u (∥ c)", "relative_intensity": 100, "raman_active": false, "kinetic_energy": "Mn 81%, Te 19%", "motion": "stretches Mn–Te"}, {"frequency_cm-1": 182, "symmetry": "B3u (∥ a)", "relative_intensity": 26, "raman_active": false, "kinetic_energy": "Mn 76%, Te 23%", "motion": "stretches Mn–Te"}, {"frequency_cm-1": 189, "symmetry": "B2u (∥ b)", "relative_intensity": 28, "raman_active": false, "kinetic_energy": "Mn 76%, Te 24%", "motion": "stretches Mn–Te"}, {"frequency_cm-1": 193, "symmetry": "B1g", "relative_intensity": null, "raman_active": true, "kinetic_energy": "Mn 76%, Te 24%", "motion": "stretches Mn–Te"}]}, "ground_state": {"method": "r²SCAN+rVV10", "program": "dft", "energy_above_hull_meV_per_atom": 0, "magnetic_order": "antiferromagnetic"}, "notes_on_the_results": {"notes": ["The Born charges, as means over directions and each element's atoms, are 1.21 for Cs, 1.50 for Mn and −1.96 for Te. A line's dipole needn't follow from the mean Born charges, since their principal values run from 1.04 to 2.41 for Mn and from −2.37 to −1.23 for Te."]}, "run_times": {"this_property": ["r²SCAN+rVV10 finite-difference Γ-point phonons with their ground state (10 atoms, 32 k-points, spin-polarised): 3.0 min on 16 vCPUs (AMD EPYC).", "r²SCAN+rVV10 single point with Berry-phase polarisation (10 atoms, 4×4×4 k-mesh, spin-polarised): 37 s on 4 vCPUs (AMD EPYC).", "r²SCAN+rVV10 single point with Berry-phase polarisation, 10 runs (10 atoms, 4×4×4 k-mesh, spin-polarised): 18 to 29 s each on 16 vCPUs (AMD EPYC), summing to 4.1 min.", "HSE06 single point (10 atoms, 16 k-points, spin-polarised): 47 s on 16 vCPUs (AMD EPYC).", "HSE06 DFPT permittivity and Born charges with their ground state (10 atoms, 16 k-points, further k-points of its own for the field's response, spin-polarised): 7.2 min on 32 vCPUs (AMD EPYC).", "Together these used 6.0 vCPU-hours."]}}